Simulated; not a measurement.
{"formula": "K2Sc2SnO6", "space_group": "C2/m", "property": "effective masses", "method": {"name": "r²SCAN without spin–orbit coupling or phonons, as the bare bands' conductivity masses, averaged over each edge's carriers at 300 K", "program": "The DFT code and BoltzTraP2 26.3.1", "known_error": "We have no test on bands as narrow as its holes', whose masses depend strongly on the functional, and whose real carriers often hop as small polarons, while in our tests the electrons' masses of 12 semiconductors were 8% off HSE06's."}, "notes": ["A carrier's mass is the harmonic mean over directions.", "The distance to the next band is the least at one k-point, among the states within 0.1 eV of the edge.", "Coordinates of k are in the reciprocal axes of the conventional cell.", "The remaining notes are on the crystal's structure and ground state.", "The gap in r²SCAN is typically 20 to 30% too narrow, by our tests."], "structure": {"cell": {"a": 5.515, "b": 9.52, "c": 6.528, "beta": 106.62}, "sites": [["K", "4g", 0, 0.1685, 0], ["Sc", "4h", 0, 0.3343, 0.5], ["Sn", "2c", 0, 0, 0.5], ["O", "4i", 0.2659, 0, 0.3302], ["O", "8j", 0.2195, 0.166, 0.6705]], "relaxed_in": "r²SCAN", "starting_structure": "a calculated one from the Alexandria database"}, "values": {"electron_mass_mₑ": 0.59, "electron_masses_by_direction_mₑ": {"along b": 0.51, "at 3° from a": 0.54, "at 3° from the normal to the ab plane": 0.8}, "electron_density_of_states_mass_mₑ": 0.59, "effective_density_of_conduction_states_at_300_K_per_cm3": 1.1e+19, "conduction_bottom_at": "Γ", "distance_to_the_next_conduction_band_eV": 1.04, "hole_mass_mₑ": 3.5, "hole_masses_by_direction_mₑ": {"along b": 2.5, "at 17° from a": 2.8, "at 17° from the normal to the ab plane": 9.0}, "hole_density_of_states_mass_mₑ": 5.6, "effective_density_of_valence_states_at_300_K_per_cm3": 3.3e+20, "valence_top_at": "zone-boundary point k = (0, 1, 0)", "distance_to_the_next_valence_band_eV": 0.11}, "ground_state": {"method": "r²SCAN", "program": "dft", "energy_above_hull_meV_per_atom": 8, "magnetic_order": "none"}, "run_times": {"this_property": ["r²SCAN single point with band energies (11 atoms, 63 k-points, bands at 107 k-points): 26 s on 4 vCPUs (Intel Xeon).", "r²SCAN single point with band energies, 4 runs (11 atoms, 63 k-points): from 11 s (bands at 227 k-points) to 38 s (bands at 320 k-points) on 16 vCPUs, summing to 82 s.", "BoltzTraP2, band interpolation and Boltzmann transport (11 atoms, 6 bands, 593 irreducible k-points): 11 s on 4 vCPUs (AMD EPYC).", "Together these used 24 vCPU-minutes."]}}